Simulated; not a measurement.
{"formula": "MgPtNbO6", "space_group": "P4_2nm", "property": "surface energy and work function", "of": {"face": "(1 0 0)", "termination": "3 O, with MgPtNb at 0.92 Å beneath it as cut"}, "method": {"name": "r²SCAN on a slab", "program": "dft", "known_error": "In our r²SCAN tests on four faces of Fe and Ni, work functions were 0.25 to 1.0 eV too low, and Fe's mean surface energy matched measurement; other magnets' are untested."}, "notes": ["The slab was started in the crystal's magnetic order, and no other was tried at the face.", "The surface stress is rough: in our test on one face of a metal, it went from 0.8 to 1.9 N/m with the mesh and the thickness.", "The cut breaks 4.6 Mg–O (2.06 Å), 4.6 Nb–O (2.00 Å) and 4.6 Pt–O (1.96 Å) bonds per nm², for the two new faces together.", "The slab is bare and stoichiometric. A learned potential (PET-OMat) chose its cut and starting positions, from which r²SCAN relaxed it. A reconstruction may have been missed, and no other thickness was tried.", "The values leave out spin–orbit coupling.", "The remaining notes are on the crystal's structure and ground state.", "Without a U, r²SCAN can turn an insulating oxide or halide with moments into a metal.", "r²SCAN can give a metal moments that are too large, or that the real one lacks, and can choose the wrong order."], "caution": "Some of these results are doubtful; see the notes after them.", "structure": {"cell": {"a": 4.67, "c": 9.23}, "sites": [["Mg", "2a", 0, 0, 0], ["Pt", "2a", 0, 0, 0.3314], ["Nb", "2a", 0, 0, 0.6702], ["O", "4c", 0.1879, 0.1879, 0.4991], ["O", "4c", 0.1973, 0.1973, 0.1715], ["O", "4c", 0.2041, 0.2041, 0.8237]], "relaxed_in": "r²SCAN", "starting_structure": "a calculated one from the Alexandria database", "slab": {"atoms": 54, "thickness_A": 14.0, "surface_cell": {"a": 4.67, "b": 9.23, "gamma": 90.0}}}, "values": {"surface_energy_J_per_m2": 1.28, "work_function_eV": 7.22, "tensile_surface_stress_averaged_over_directions_N_per_m": 0.5, "outer_atoms_move_out_from_slab_middle_A": {"O": 0.08}}, "ground_state": {"method": "r²SCAN", "program": "dft", "energy_above_hull_meV_per_atom": 88, "magnetic_order": "ferromagnetic"}, "notes_on_the_results": {"notes": ["Another cut of this face, which the learned potential puts about as low or lower, wasn't calculated to the end or failed a check.", "The remaining notes are on the crystal's structure and ground state.", "Spin–orbit coupling takes the ground state's density of states at the Fermi level from 0.27 to 0.48 per eV per atom.", "Spin–orbit coupling takes the ground state's largest spin moment from 0.28 to 0.19 μB."]}, "run_times": {"this_property": ["The learned potential PET-OMat, first guess at the structure, which DFT may not use (18 atoms): 15 s on 4 vCPUs (AMD EPYC).", "The learned potential PET-OMat, screening and relaxations of candidate slabs, 4 runs: from 2.1 min (at most 96 atoms, 1 face) to 8.0 min (at most 96 atoms, 12 faces) on 16 vCPUs (AMD EPYC), summing to 17 min.", "r²SCAN relaxation in a fixed cell, 5 runs (spin-polarised, cell with vacuum): from 1.7 min (36 atoms, 64 k-points, 6 steps) to 7.4 min (72 atoms, 32 k-points, 6 steps) on 16 vCPUs (Intel Xeon), summing to 23 min.", "r²SCAN single point, 9 runs (spin-polarised): from 74 s (18 atoms, 1,152 k-points) to 11 min (72 atoms, 72 k-points, cell with vacuum) on 16 vCPUs (Intel Xeon), summing to 43 min.", "Together these used 22 vCPU-hours.", "These runs were for 5 cuts of its faces together."]}}